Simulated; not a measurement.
{"formula": "Y3Ir4P4", "space_group": "Immm", "property": "electric field gradients and quadrupole couplings", "method": {"name": "r²SCAN", "program": "dft", "known_error": "These runs use's own PAW data, which differ from the ground state's."}, "notes": ["The gradients are for atoms at rest. Vzz is the tensor's principal value of largest size. A coupling is the size of eQVzz/h, for the isotope's tabulated quadrupole moment Q (Stone, IAEA, INDC(NDS)-0833, 2021). A site's number counts its element's sites in the structure's order.", "Spin–orbit coupling is left out, which can move the gradients at and beside Ir. In our tests it moved some heavy elements' by next to nothing, and Bi's in Bi₂Se₃ by over half."], "caution": "Some of these results are doubtful; see the notes after them.", "values": {"sites": {"Y1": {"Vzz_1e21_V_per_m2": 6.96, "asymmetry": 0.41}, "Y2": {"Vzz_1e21_V_per_m2": -2.13, "asymmetry": 0.13}, "Ir1": {"Vzz_1e21_V_per_m2": -7.56, "asymmetry": 0.34, "Vzz_axis": "along c", "isotope": "191Ir", "quadrupole_coupling_size_MHz": 149, "highest_NQR_line_MHz": 76.0}, "Ir2": {"Vzz_1e21_V_per_m2": 36.7, "asymmetry": 0.16, "Vzz_axis": "along a", "isotope": "191Ir", "quadrupole_coupling_size_MHz": 724, "highest_NQR_line_MHz": 363}, "P1": {"Vzz_1e21_V_per_m2": 7.21, "asymmetry": 0.21}, "P2": {"Vzz_1e21_V_per_m2": -3.23, "asymmetry": 0.93}}}, "structure": {"cell": {"a": 3.931, "b": 4.049, "c": 23.795}, "sites": [["Y", "2a", 0, 0, 0], ["Y", "4j", 0.5, 0, 0.3543], ["Ir", "4i", 0, 0, 0.2456], ["Ir", "4j", 0.5, 0, 0.0951], ["P", "4i", 0, 0, 0.4507], ["P", "4j", 0.5, 0, 0.1912]], "relaxed_in": "r²SCAN", "starting_structure": "a guess, made by putting other elements into another crystal's structure, and relaxing or resizing it with learned potentials"}, "ground_state": {"method": "r²SCAN", "program": "dft", "energy_above_hull_meV_per_atom": 18, "magnetic_order": "none"}, "notes_on_the_results": {"notes": ["By Löwdin's projections in the DFT code, Ir1's d orbitals hold 8.07 electrons, and dxy + dx²−y² − (dxz + dyz)/2 − dz² is −0.14, with z along the axis of Vzz; Ir2's d orbitals hold 8.17 electrons, and dxy + dx²−y² − (dxz + dyz)/2 − dz² is −0.23, with z along the axis of Vzz. These counts move charge from anions to cations, so they compare only between sites with like neighbours, and to about 0.03 electron. A positive imbalance makes Vzz more positive, but uneven p orbitals, which aren't counted, often outweigh it.", "The gradient at Ir1 and Ir2 is less sure than the known error says.", "At Y1, Y2, P1 and P2, a coarser mesh of k-points may change the gradient by up to a quarter, or by 0.04 × 10²¹ V/m² where it is small.", "Where the asymmetry is near 1, Vzz's sign and axis say little."]}, "run_times": {"this_property": ["r²SCAN single point with electric field gradients (11 atoms, 1,024 k-points): 42 s on 4 vCPUs (Intel Xeon).", "r²SCAN single point with electric field gradients on a coarser k-mesh as a check (11 atoms, 560 k-points): 51 s on 4 vCPUs (Intel Xeon).", "r²SCAN single point (11 atoms, 560 k-points): 11 s on 16 vCPUs (AMD EPYC).", "Together these used 9.1 vCPU-minutes."]}}